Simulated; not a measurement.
{"formula": "Ho3NTe3", "space_group": "P2_1/c", "property": "electric field gradients and quadrupole couplings", "method": {"name": "r²SCAN+rVV10", "program": "our DFT code", "known_error": "In our tests on 74 crystals, 83 quadrupole couplings of various elements lay typically 10% from the measured ones, and within 25% four times in five, though small ones can be far off."}, "notes": ["The gradients are for atoms at rest. Vzz is the tensor's principal value of largest size. A coupling is the size of eQVzz/h, for the isotope's tabulated quadrupole moment Q (Stone, IAEA, INDC(NDS)-0833, 2021). A site's number counts its element's sites in the structure's order.", "Spin–orbit coupling is left out, which can move the gradients at and beside Te. In our tests it moved some heavy elements' by next to nothing, and Bi's in Bi₂Se₃ by over half.", "Any hyperfine field from the 4f moments of Ho is left out.", "The remaining notes are on the crystal's structure and ground state.", "Ho is calculated as trivalent, with its 4f electrons held in the core, so their moment and levels are left out. Its PAW file is pslibrary's, regenerated with an added f projector that was set by agreement with VASP.", "The gap in r²SCAN+rVV10 is typically 20 to 30% too narrow, by our tests.", "With spin–orbit coupling a gap in r²SCAN+rVV10 is usually too narrow, so it needn't be nearer the real one than the gap without.", "The ground state's values with spin–orbit coupling are our DFT code's without it, plus the changes that VASP finds in r²SCAN, since our DFT code can't add it with our PAW files that hold 4f electrons in the core."], "caution": "Some of these results are doubtful; see the notes after them.", "structure": {"cell": {"a": 8.016, "b": 11.828, "c": 8.572, "beta": 109.03}, "sites": [["Ho", "4e", 0.1019, 0.0229, 0.362], ["Ho", "4e", 0.2669, 0.7098, 0.1538], ["Ho", "4e", 0.3401, 0.0878, 0.795], ["N", "4e", 0.1737, 0.5351, 0.1236], ["Te", "4e", 0.0084, 0.234, 0.6881], ["Te", "4e", 0.2746, 0.519, 0.5851], ["Te", "4e", 0.4538, 0.1911, 0.5172]], "relaxed_in": "r²SCAN+rVV10", "starting_structure": "a calculated one from the Materials Project"}, "values": {"sites": {"Ho1": {"Vzz_1e21_V_per_m2": null}, "Ho2": {"Vzz_1e21_V_per_m2": null}, "Ho3": {"Vzz_1e21_V_per_m2": null}, "N": {"Vzz_1e21_V_per_m2": 0.88, "asymmetry": 0.3, "Vzz_axis": "at 81° to its shortest bond (to Ho)", "isotope": "14N", "quadrupole_coupling_size_MHz": 0.436, "highest_NQR_line_MHz": 0.36}, "Te1": {"Vzz_1e21_V_per_m2": 4.15, "asymmetry": 0.62}, "Te2": {"Vzz_1e21_V_per_m2": -3.7, "asymmetry": 0.67}, "Te3": {"Vzz_1e21_V_per_m2": -9.82, "asymmetry": 0.23}}}, "ground_state": {"method": "r²SCAN+rVV10", "program": "our DFT code", "energy_above_hull_meV_per_atom": 3, "magnetic_order_without_4f_moments": "none"}, "notes_on_the_results": {"notes": ["In 10²¹ V/m², Vzz comes out as +21.6 (asymmetry 0.95) at Ho1, −23.7 (asymmetry 0.49) at Ho2 and −19.9 (asymmetry 0.15) at Ho3. That isn't given as a value, since the 4f electrons are frozen as a round shell, which leaves out their own gradient.", "By Löwdin's projections, N's p orbital along the axis of Vzz holds 1.40 electrons, and the two across it 1.41 each on average. These counts move charge from anions to cations, so they compare only between sites with like neighbours, and to about 0.03 electron. In our tests an imbalance of under 0.2 electron followed the gradient poorly.", "Where the asymmetry is near 1, Vzz's sign and axis say little.", "The remaining notes are on the crystal's structure and ground state.", "Learned potentials relaxed some other structures of this formula and put them higher, and DFT didn't calculate them, so one may still be lower.", "The ground state's band edges weren't searched for again with spin–orbit coupling, so its gap with that may be too wide."]}, "run_times": {"this_property": ["Our DFT code, r²SCAN+rVV10 single point with electric field gradients (28 atoms, 60 k-points): 29 s on 16 vCPUs (AMD EPYC).", "Our DFT code, r²SCAN+rVV10 single point (28 atoms, 60 k-points): 45 s on 16 vCPUs (AMD EPYC).", "Together these used 20 vCPU-minutes."]}}